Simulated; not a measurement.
{"formula": "PuHCl6", "space_group": "C2/c", "property": "electric field gradients and quadrupole couplings", "method": {"name": "r²SCAN+rVV10", "program": "dft", "known_error": "In our tests on 74 crystals, none a known magnet or with a U, 83 quadrupole couplings lay typically 10% from the measured ones, but small ones can be far off, and in four salts with nearly degenerate d orbitals Fe's Mössbauer splittings were mostly 1.6 to 3 times too large."}, "notes": ["The gradients are for atoms at rest. Vzz is the tensor's principal value of largest size. A coupling is the size of eQVzz/h, for the isotope's tabulated quadrupole moment Q (Stone, IAEA, INDC(NDS)-0833, 2021). A site's number counts its element's sites in the structure's order.", "Spin–orbit coupling is left out, which can move the gradients at and beside Pu. In our tests it moved some heavy elements' by next to nothing, and Bi's in Bi₂Se₃ by over half.", "The gradients are those of the magnetic state, whose order, uneven filling of the orbitals or slight distortion can give a site a gradient or an asymmetry that the structure's symmetry forbids. Where it makes a site's atoms differ, the largest is given. An NQR line leaves out the hyperfine field of that order, which would split it.", "Our tests had no ²H.", "The remaining notes are on the crystal's structure and ground state.", "A partly filled 5f shell has several states in r²SCAN, and a calculation can end in one that is up to 0.1 eV per atom above the lowest, with another gap and another ranking of the magnetic orders.", "r²SCAN puts the filled 5f levels of plutonium too high and the empty ones too low, so the real gap may be much wider than r²SCAN's, as it was by 1.5 to 2 eV in our tests of three dioxides.", "r²SCAN+rVV10 can choose the wrong magnetic order, or give one to a crystal that really has none."], "caution": "Some of these results are doubtful; see the notes after them.", "values": {"sites": {"Pu": {"Vzz_1e21_V_per_m2": null}, "H": {"Vzz_1e21_V_per_m2": 0.63, "asymmetry": 0.15, "isotope": "2H", "quadrupole_coupling_size_MHz": 0.043, "highest_NQR_line_MHz": 0.034}, "Cl1": {"Vzz_1e21_V_per_m2": 8.63, "asymmetry": 0.47, "Vzz_axis": "towards a neighbouring Pu", "isotope": "35Cl", "quadrupole_coupling_size_MHz": 17.0, "highest_NQR_line_MHz": 8.82}, "Cl2": {"Vzz_1e21_V_per_m2": 12.2, "asymmetry": 0.93, "Vzz_axis": "at 16° to the line to its nearest atom, an H", "isotope": "35Cl", "quadrupole_coupling_size_MHz": 24.1, "highest_NQR_line_MHz": 13.7}, "Cl3": {"Vzz_1e21_V_per_m2": 9.23, "asymmetry": 0.25, "Vzz_axis": "towards a neighbouring Pu", "isotope": "35Cl", "quadrupole_coupling_size_MHz": 18.2, "highest_NQR_line_MHz": 9.21}}}, "structure": {"cell": {"a": 10.114, "b": 8.893, "c": 10.029, "beta": 95.36}, "sites": [["Pu", "4c", 0.25, 0.25, 0], ["H", "4e", 0, 0.7075, 0.25], ["Cl", "8f", 0.0361, 0.3233, 0.08], ["Cl", "8f", 0.1533, 0.2939, 0.7478], ["Cl", "8f", 0.1761, 0.0129, 0.4888]], "relaxed_in": "r²SCAN+rVV10", "starting_structure": "a calculated one from the Alexandria database"}, "ground_state": {"method": "r²SCAN+rVV10", "program": "dft", "energy_above_hull_meV_per_atom": 112, "magnetic_order": "ferromagnetic", "kind_of_order_is_decided_in_this_method": false}, "notes_on_the_results": {"notes": ["In 10²¹ V/m², Vzz comes out as +18.5 (asymmetry 0.05) at Pu. That isn't given as a value, since the f shell may be partly filled, and this calculation can't be relied on for which of its orbitals are filled.", "By Löwdin's projections, Cl1's p orbital along the axis of Vzz holds 1.63 electrons, and the two across it 1.78 each on average; Cl2's p orbital along the axis of Vzz holds 1.58 electrons, and the two across it 1.83 each on average; Cl3's p orbital along the axis of Vzz holds 1.62 electrons, and the two across it 1.78 each on average. These counts move charge from anions to cations, so they compare only between sites with like neighbours, and to about 0.03 electron. In our tests such counts followed large changes of a gradient, but not always those of about 10%.", "Where the asymmetry is near 1, Vzz's sign and axis say little.", "The remaining notes are on the crystal's structure and ground state.", "The crystal's relaxation moved far from the starting structure.", "The ground state's moments on plutonium are the spins alone, without the orbital moments that spin–orbit coupling brings. The real moments on plutonium, and their order, may be quite different, or they may vanish.", "The magnetic order is undecided, since the lowest states are too close to rank with confidence."]}, "run_times": {"this_property": ["r²SCAN+rVV10 single point with electric field gradients (16 atoms, 96 k-points, spin-polarised): 2.8 min on 16 vCPUs (Intel Xeon).", "r²SCAN+rVV10 single point (16 atoms, 96 k-points, spin-polarised): 2.1 min on 16 vCPUs (Intel Xeon).", "Together these used 78 vCPU-minutes."]}}